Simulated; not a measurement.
{"formula": "FrLiZnPo2", "space_group": "I-4m2", "property": "effective masses", "method": {"name": "r²SCAN+rVV10 without spin–orbit coupling or phonons, as the bare bands' conductivity masses, averaged over each edge's carriers at 300 K", "program": "The DFT code and BoltzTraP2 26.3.1", "known_error": "In our tests on two lead chalcogenides, of whose gaps spin–orbit coupling takes much, masses without it were about four times the measured ones or more."}, "notes": ["A carrier's mass is the harmonic mean over directions.", "The distance to the next band is the least at one k-point, among the states within 0.1 eV of the edge.", "Spin–orbit coupling splits a degenerate valence top, and can make the holes' density-of-states mass lighter.", "The remaining notes are on the crystal's structure and ground state.", "Nearly all the compounds of Fr and Po from which the hull is built are copies of like elements' compounds, so a missing competing phase is likelier than usual.", "The ground state's two gaps alone don't show whether spin–orbit coupling has inverted the bands.", "Without spin–orbit coupling, the gap in r²SCAN+rVV10 of a compound of Pb, Bi or Po can be far wider than the real one, as it is in PbTe and Bi₂Te₃.", "With spin–orbit coupling a gap in r²SCAN+rVV10 is usually too narrow, unless the bands are inverted, so it needn't be nearer the real one than the gap without."], "caution": "Some of these results are doubtful; see the notes after them.", "values": {"electron_mass_mₑ": 0.11, "electron_density_of_states_mass_mₑ": 0.11, "effective_density_of_conduction_states_at_300_K_per_cm3": 8.9e+17, "conduction_bottom_at": "Γ", "distance_to_the_next_conduction_band_eV": 1.66, "hole_mass_mₑ": 0.76, "hole_masses_by_direction_mₑ": {"in the ab plane": 0.56, "along c": 2.8}, "hole_density_of_states_mass_mₑ": 1.9, "effective_density_of_valence_states_at_300_K_per_cm3": 6.6e+19, "valence_top_at": "Γ", "distance_to_the_next_valence_band_eV": 0.0}, "structure": {"cell": {"a": 4.593, "c": 15.978}, "sites": [["Fr", "2a", 0, 0, 0], ["Li", "2c", 0, 0.5, 0.25], ["Zn", "2d", 0, 0.5, 0.75], ["Po", "4e", 0, 0, 0.3521]], "relaxed_in": "r²SCAN+rVV10", "starting_structure": "a guess, made by putting other elements into another crystal's structure, with its cell estimated from like compounds, by learned potentials and a fit to DFT's volumes"}, "ground_state": {"method": "r²SCAN+rVV10", "program": "dft", "energy_above_hull_meV_per_atom": 0, "magnetic_order": "none"}, "notes_on_the_results": {"notes": ["Spin–orbit coupling, which is left out, takes much of HSE06's gap, so the real masses may be far from these, and even several times lighter.", "Two bands meet at the valence top, to within 5 meV.", "Spin–orbit coupling may invert these bands, which would make these masses false."]}, "run_times": {"this_property": ["r²SCAN+rVV10 single point with band energies, 4 runs (5 atoms, 75 k-points): from 18 s (bands at 1 k-point) to 53 s (bands at 153 k-points) on 4 vCPUs (Intel Xeon), summing to 2.4 min.", "r²SCAN+rVV10 single point with band energies, 3 runs (5 atoms, 75 k-points): from 11 s (bands at 320 k-points) to 19 s (bands at 252 k-points) on 16 vCPUs, summing to 44 s.", "BoltzTraP2, band interpolation and Boltzmann transport (5 atoms, 4 bands, 559 irreducible k-points): 20 s on 4 vCPUs (AMD EPYC).", "Together these used 23 vCPU-minutes."]}}